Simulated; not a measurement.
{"formula": "SnGe2F8", "space_group": "C2/m", "property": "band gap", "method": {"name": "HSE06, without phonons or spin–orbit coupling, but for the values that name the coupling", "program": "dft", "known_error": "In our tests on ten ionic halides to which it gave 4 to 6 eV, HSE06 was 1.1 to 2.6 eV narrower than the measured band gap."}, "notes": ["HSE06's band edges were sought on its k-mesh, at points where the ground state's bands lie at or near their edges, and where its own levels pointed to a narrower gap. So a place that symmetry doesn't fix is usually taken from those bands, and is only rough.", "The change that spin–orbit coupling makes to the gap is from HSE06 made self-consistent with it.", "Coordinates of k are in the reciprocal axes of the conventional cell."], "structure": {"cell": {"a": 9.178, "b": 7.176, "c": 5.093, "beta": 104.31}, "sites": [["Sn", "2a", 0, 0, 0], ["Ge", "4i", 0.3565, 0, 0.7203], ["F", "4i", 0.1292, 0, 0.738], ["F", "4i", 0.3864, 0, 0.0905], ["F", "8j", 0.1273, 0.1941, 0.218]], "relaxed_in": "r²SCAN+rVV10", "starting_structure": "a calculated one from the Alexandria database"}, "values": {"band_gap_eV": 4.68, "gap_type": "indirect", "valence_top_at": "near k = (0.27, 0.5, −0.33)", "conduction_bottom_at": "zone-boundary point k = (0.5, 0.5, 0)", "least_direct_gap_eV": 4.79, "least_direct_gap_at": "near k = (0.01, 0.5, 0.01)", "band_gap_with_spin_orbit_eV": 4.68, "least_direct_gap_with_spin_orbit_eV": 4.79}, "ground_state": {"method": "r²SCAN+rVV10", "program": "dft", "energy_above_hull_meV_per_atom": 88, "band_gap_eV": 3.84, "band_gap_with_spin_orbit_eV": 3.84, "magnetic_order": "none"}, "run_times": {"this_property": ["HSE06 single point with band energies, 2 runs (11 atoms): 13 s (30 k-points, bands at 4 k-points) and 23 s (36 k-points, bands at 6 k-points) on 16 vCPUs (AMD EPYC).", "HSE06+SOC single point with band energies (11 atoms, 30 k-points, bands at 4 k-points): 95 s on 16 vCPUs (AMD EPYC).", "Together these used 35 vCPU-minutes."]}}